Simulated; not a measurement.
{"formula": "CoNi5Pt2", "space_group": "I4/mmm", "property": "plasma frequency and Fermi velocity", "method": {"name": "r²SCAN", "program": "The DFT code and BoltzTraP2 26.3.1", "known_error": "In our tests on 28 metals, its plasma frequencies missed the measured ones by 13% in the median and were mostly too high, most of all in the magnets Fe and FeSn, at 1.7 and 2.6 times the measured."}, "notes": ["BoltzTraP2 interpolated the bands from 10820 irreducible k-points. The sums over the Fermi surface are at 300 K, without spin–orbit coupling. The plasma frequency is Drude's, unscreened. All electrons are taken to have one mean free path λ, which isn't calculated. Correlations that make electrons heavier are left out.", "These are the figures of the magnetic order that is given, and can change much with that order.", "The remaining notes are on the crystal's structure and ground state.", "r²SCAN puts the magnetic metals Cr, Fe and Co too low in energy beside many of their compounds, so one that has been made can seem unstable, most of all where that element is among its competing phases.", "r²SCAN can give a metal moments that are too large, or that the real one lacks, and can choose the wrong order."], "values": {"plasma_frequency_eV": 6.23, "rms_fermi_velocity_1e5_m_per_s": 4.08, "resistivity_times_mean_free_path_1e-16_ohm_m2": 6.79, "lowest_plasma_frequency_eV": 5.67, "highest_plasma_frequency_eV": 6.49, "resistivity_times_mean_free_path_along_best_axis_1e-16_ohm_m2": 6.26, "resistivity_times_mean_free_path_along_worst_axis_1e-16_ohm_m2": 8.17, "spin_polarisation_of_current_percent": 35}, "structure": {"cell": {"a": 3.745, "c": 13.607}, "sites": [["Co", "2a", 0, 0, 0], ["Ni", "2b", 0, 0, 0.5], ["Ni", "8g", 0, 0.5, 0.1145], ["Pt", "4e", 0, 0, 0.2503]], "relaxed_in": "r²SCAN", "starting_structure": "a calculated one from the Alexandria database"}, "ground_state": {"method": "r²SCAN", "program": "dft", "energy_above_hull_meV_per_atom": 57, "magnetic_order": "ferromagnetic"}, "notes_on_the_results": {"notes": ["The plasma frequency is 6.49 eV in the ab plane and 5.67 along c, with a root mean square of 6.23.", "The resistivity times λ is 6.26 × 10⁻¹⁶ Ω m² in the ab plane and 8.17 along c, with a harmonic mean of 6.79.", "The mean plasma frequency is 5.12 eV for the majority spin and 3.56 eV for the minority spin, which add in squares. In these sums the two spins have 0.18 and 0.88 states per eV and atom, with root-mean-square velocities of 8.16 and 2.56 × 10⁵ m/s. With one relaxation time, the current's spin polarisation is 35%, in favour of the majority spin."]}, "run_times": {"this_property": ["r²SCAN single point with band energies, 44 runs (8 atoms, 1,024 k-points, spin-polarised): from 14 s (bands at 212 k-points) to 70 s (bands at 451 k-points) on 16 vCPUs, summing to 27 min.", "BoltzTraP2, band interpolation and Boltzmann transport, 4 runs (8 atoms): from 25 s (20 bands, 87 irreducible k-points) to 62 s (20 bands, 1,368 irreducible k-points) on 4 vCPUs (Intel Xeon), summing to 2.9 min.", "BoltzTraP2, band interpolation and Boltzmann transport, 2 runs (8 atoms, 20 bands): 1.8 min (3,562 irreducible k-points) and 9.7 min (10,820 irreducible k-points) on 32 vCPUs (Intel Xeon).", "Together these used 14 vCPU-hours."]}}